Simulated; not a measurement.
{"formula": "SrTeO3", "space_group": "P2_1/c", "property": "point defect", "of": {"defect": "Te vacancy"}, "method": {"name": "r²SCAN supercell at one k-point, searched from several starting structures in PBEsol, corrected for its size, and set against HSE06's band edges", "program": "VASP 6.6.1, with our DFT code for the band edges and the permittivity, and pydefect 0.10.1 for the correction", "known_error": "This sort of defect wasn't checked systematically, but donors' levels deeper than 0.1 eV were 0.4 eV from measured ones on average, and anion vacancies' 0.6 eV; formation energies were 0.5 eV off for Schottky and Frenkel pairs, nearly all in halides, and a like calculation of neutral oxygen vacancies was 0.8 eV off."}, "notes": ["Charges from +2 to −4 were calculated, in a supercell of 60 atoms whose images lie 9.9 Å apart. There, at one mean-value k-point, away from Γ, VASP relaxed 50 defect structures with PBEsol, and then, with r²SCAN, the best at each charge that the defect held. A relaxation stops, often at its first step in the second functional, once it is predicted to gain under 4 meV more in the first or 8 meV in the second, and that gain is counted. One that runs out of steps may have up to 50 meV left. The size correction (after Kumagai and Oba) uses a static permittivity of 8.5 to 10.0 by axis.", "The band edges are HSE06's, by our DFT code, 5.0 eV apart. Aligned by the mean electrostatic potential, HSE06's valence-band top lies 0.57 eV below r²SCAN's, and its conduction-band bottom 0.31 eV above r²SCAN's, whose gap is 4.11 eV with the supercell's settings. These values leave out spin–orbit coupling, which narrows the ground state's gap by 0.02 eV. Unless it is said below, a deep level stays put while those edges move, so its depth changes by that edge's shift.", "Only the nearest neighbours are listed, so longer bonds may be left out.", "The remaining notes are on the crystal's structure and ground state.", "The gap in r²SCAN is typically 20 to 30% too narrow, by our tests."], "caution": "Some of these results are doubtful; see the notes after them.", "values": {"stable_charges": null, "transition_levels": null, "formation_energy_with_fermi_level_at_valence_band_top_eV": null, "formation_energy_with_fermi_level_in_mid_gap_eV": null}, "structure": {"cell": {"a": 6.796, "b": 7.238, "c": 8.716, "beta": 126.73}, "sites": [["Sr", "4e", 0.139, 0.1286, 0.3695], ["Te", "4e", 0.372, 0.6689, 0.6048], ["O", "4e", 0.0881, 0.6839, 0.9799], ["O", "4e", 0.2221, 0.0297, 0.9368], ["O", "4e", 0.394, 0.5899, 0.8189]], "relaxed_in": "r²SCAN", "starting_structure": "a calculated one from the Materials Project"}, "ground_state": {"method": "r²SCAN", "program": "our DFT code", "energy_above_hull_meV_per_atom": 0, "magnetic_order": "none"}, "notes_on_the_results": {"notes": ["The defect's levels aren't settled, since at a charge of −2 a run didn't finish or didn't settle, and at a charge of 0 the whole cell rearranged. Started from the same rearrangement, the perfect supercell gains nothing that matters in PBEsol, so the rearrangement is the defect's own, and reaches too far for this cell.", "The study goes on without counting those runs of the defect, so none of the numbers below is settled. As the Fermi level rises through the gap, the defect's charge goes from +2 to +1, then 0, then −3, then −4. (+2/+1) lies 1.87 eV above the valence-band top and 3.12 eV below the conduction-band bottom. (+1/0) lies 2.30 eV above the valence-band top and 2.69 eV below the conduction-band bottom. (0/−3) isn't settled: at a charge of −1, its hole might trap itself in so polar a crystal, and no distortion that would trap it was calculated. The charge of 0 may not be stable at all, since the state at a charge of −1 may lie lower. (−3/−4) lies 3.80 eV above the valence-band top and 1.19 eV below the conduction-band bottom: its hole traps itself on a pair of O that were 4.11 Å apart. That comes from the closed shell's own orbital, counted from the band edge, which avoids the self-interaction that spreads such a carrier. This level moves with that edge, so HSE06's shift is no part of its depth. In our tests a carrier that spreads this far over its neighbours came out 0.2 to 0.3 eV too deep in a cell of the usual size.", "At a charge of −4, one O atom nearby moves 1.7 Å away from the site, and then has 1 Te at 2.05 Å and 3 Sr at 2.53 to 2.85 Å, while 2 other O atoms move 0.9 to 1.1 Å away from the site. At a charge of 0, one O atom nearby moves 2.0 Å, into the empty site, and then has 2 O at 1.43 to 1.48 Å. At a charge of +1, with one unpaired electron and 98% of the atoms' spin on two O, one O atom nearby moves 1.7 Å away from the site, and then has 1 Te at 1.81 Å and 1 Sr at 2.46 Å, while one other O atom moves 1.6 Å, and two O have formed a bond of 1.35 Å. At a charge of +2, one O atom nearby moves 2.2 Å away from the site, and then has 1 Te at 1.81 Å and 1 Sr at 2.56 Å, while 2 other O atoms move 1.8 to 1.9 Å. At a charge of −3 the defect has the trapped hole. It is shared by two O, which close from 4.11 to 3.87 Å and hold 29% and 27% of its orbital.", "Formation energy, not settled: 5.03 eV with the Fermi level in mid-gap (0.86 eV at the valence-band top and −3.46 eV at the conduction-band bottom), under the conditions of growth that favour the defect most, with a chemical potential, counted from the element at 0 K, of −0.83 eV for Te, in equilibrium with solid Sr₃TeO₆ from the Materials Project and solid Sr₃Te₄O₁₁ from the Materials Project. Under the conditions that favour it least, it costs 0.83 eV more. Where the energy is below zero, the defect would form until it had moved the Fermi level.", "At a charge of +1 the defect can capture an electron from the conduction-band bottom, which frees 2.69 eV. Its luminescence isn't settled, since its levels aren't, so these numbers are only for information. The atoms then rearrange, by 16.1 amu^½ Å in mass-weighted distance, and give 1.26 eV to phonons, so the emission peaks at 1.42 eV. Of that relaxation, 0.34 eV is the correction for the cell's size, mostly for the ions' polarisation beyond it. The motion and its forces are only those within the cell. An atom moves by 1.5 Å or more, so that distance is too long if a like site lies nearer. By the forces that set off that motion, the phonons' mean energy is 71 meV, and so the Huang–Rhys factor is 18. That makes the band 0.71 eV wide at half its height in the cold, and 0.75 eV at 300 K. The two states' parabolas cross 0.40 eV up, which is the classical barrier to capture without light. Any error in HSE06's gap passes into these energies.", "At a charge of 0 and −2 at least one starting structure didn't settle, or rearranged the whole cell, and is left out. At a charge of −2 or above, the vacancy's holes can bond the anions around it in many ways. So further starting structures brought those anions together, or moved one towards the empty site. The most promising new structures, if any, were also relaxed in r²SCAN, and count where it finds them clearly lower. A still lower one isn't ruled out.", "These further numbers aren't settled. A state at a charge of −1 isn't counted, since this method can't put a further, loosely held hole on the same footing as the trapped first one. If it is counted, then by r²SCAN's own states, at +2, +1, 0, −1, −2, −3 and −4, without the trapped one, (0/−1) lies 2.40 eV below the conduction-band bottom, and (−1/−2) lies 2.39 eV below the conduction-band bottom."]}, "run_times": {"this_property": ["Our DFT code, r²SCAN single point (20 atoms, 36 k-points): 14 s on 4 vCPUs (AMD EPYC).", "Our DFT code, HSE06 single point with band energies (20 atoms, 20 k-points, bands at 4 k-points): 1.8 min on 16 vCPUs (AMD EPYC).", "Our DFT code, r²SCAN single point with band energies (20 atoms, 60 k-points, bands at 4 k-points): 18 s on 4 vCPUs (AMD EPYC).", "Our DFT code, r²SCAN DFPT Γ-point phonons, permittivity and Born charges with their ground state (20 atoms, 36 k-points, further k-points of its own for the field's response): 56 s on 16 vCPUs (AMD EPYC).", "pydefect, finite-size charge corrections, 55 runs: 2 to 4 s each on 4 vCPUs, summing to 2.5 min.", "Its runs, timed or not, include those on the perfect crystal, and any on an element, but not those behind its hull of competing phases."]}}